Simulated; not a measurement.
{"formula": "C4H7GaO8", "space_group": "Ibam", "property": "refractive index and optical absorption", "method": {"name": "r²SCAN+rVV10 by independent particles, moved to HSE06's gap, without excitons, local fields, phonons or spin–orbit coupling", "program": "dft", "known_error": "In our tests on 54 crystals with direct gaps over 1.2 eV, it missed the refractive index measured below the gap by 3% on average, while Abbe numbers were about a quarter too high, and absorption near the edge was often only half the measured."}, "notes": ["Local fields would lower the index and the absorption most for light polarised perpendicular to its chains.", "The onsets share the error of HSE06's gap. In our tests on 19 crystals other than halides to which it gave over 6 eV, HSE06 missed the measured gap, mostly an edge of absorption, by 0.65 eV on average, and was usually too narrow.", "The remaining notes are on the crystal's structure and ground state.", "The gap in r²SCAN+rVV10 is typically 20 to 30% too narrow, by our tests."], "structure": {"cell": {"a": 8.543, "b": 10.791, "c": 15.995}, "sites": [["Ga", "8h", 0, 0, 0.0908], ["H", "8j", 0.2101, 0.11, 0], ["H", "16k", 0.1003, 0.2859, 0.4531], ["H", "16k", 0.1221, 0.4411, 0.3151], ["H", "16k", 0.1484, 0.1735, 0.1754], ["C", "16k", 0.2299, 0.4896, 0.2976], ["C", "16k", 0.2364, 0.384, 0.16], ["O", "8j", 0.1067, 0.6572, 0], ["O", "8j", 0.0983, 0.0842, 0], ["O", "16k", 0.1362, 0.0785, 0.1781], ["O", "16k", 0.1323, 0.3088, 0.1785], ["O", "16k", 0.149, 0.1367, 0.3889]], "relaxed_in": "r²SCAN+rVV10", "starting_structure": "a measured one from the Crystallography Open Database"}, "values": {"refractive_index_at_long_wavelengths": 1.58, "electronic_permittivity": 2.48, "refractive_index_at_589_nm": 1.59, "refractive_index_at_589_nm_by_polarisation": {"along a": 1.62, "along b": 1.6, "along c": 1.55}, "birefringence_at_long_wavelengths": 0.065, "birefringence_at_589_nm": 0.068, "abbe_number": 65, "onset_of_direct_absorption_at_1_per_μm_eV": 6.52, "onset_above_band_gap_eV": 0.08, "onset_of_direct_absorption_at_10_per_μm_eV": 7.46, "direct_absorption_at_589_nm_per_μm": 0, "efficiency_of_an_ideal_solar_cell_0.5_μm_thick_by_direct_absorption_percent": 0.0}, "ground_state": {"method": "r²SCAN+rVV10", "program": "dft", "energy_above_hull_meV_per_atom": 104, "magnetic_order": "none"}, "notes_on_the_results": {"notes": ["Every transition is moved up by 1.32 eV, which makes the least direct gap 6.50 eV, as in HSE06. The band gap in HSE06 is 6.43 eV, and without phonons nothing is absorbed between the two.", "The transition across r²SCAN+rVV10's least direct gap, at Γ, is weak: its Kane energy 2|p|²/m is 0.09 eV, as a mean over polarisations (0.00 along a, 0.27 along b and 0.00 along c). The first transition at that point whose mean Kane energy is 1 eV or more lies 0.71 eV higher.", "Some polarisation reaches 1 per μm at 6.50 eV, and at 6.73 eV all of them do, a spread of 0.22 eV. By axis, it is first reached at 6.73 eV along a, 6.50 eV along b and 6.55 eV along c.", "Up to 14 eV, the mean ε₂, smoothed by 0.1 eV, has peaks of 1.6 at 8.0 eV, 1.8 at 8.9 eV and 1.9 at 10.7 eV."]}, "run_times": {"this_property": ["HSE06 single point with band energies (80 atoms, 16 k-points, bands at 4 k-points): 60 s on 32 vCPUs (AMD EPYC).", "r²SCAN+rVV10 single point with independent-particle optics (80 atoms, 32 k-points, 16-point k-mesh for the optics, 352 bands, k·p interpolation between the k-points): 62 s on 16 vCPUs (AMD EPYC).", "r²SCAN+rVV10 single point with independent-particle optics (80 atoms, 32 k-points, 1 k-point for the optics, 126 empty bands): 52 s on 16 vCPUs (AMD EPYC).", "Together these used 62 vCPU-minutes."]}}